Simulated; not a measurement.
{"formula": "Sc2Te1.875Se1.125", "space_group": "Fddd", "property": "random alloy", "of": {"alloy": "Sc2(Te1-xSex)3", "x": 0.375}, "method": {"name": "r²SCAN+rVV10 on a special quasirandom cell of 80 atoms, at 0 K and without the entropy of mixing; the gap is HSE06's without spin–orbit coupling, self-consistent on one k-point, plus what a dense mesh adds in the end members, and with degenerate band edges averaged", "program": "The DFT code, and icet 4.0 for the arrangement", "known_error": "In our tests on 27 semiconductors to which it gave under 1 eV, HSE06 missed the measured gap by 0.2 eV on average; in 15 alloys, mostly of tetrahedral semiconductors, its bowing was 0.2 eV off on average."}, "notes": ["In so small a cell the nearest of the shared sites are filled in an ordered way, and not at random.", "The distances are means over each shared site's 4 nearest atoms.", "Se is spread evenly over 2 kinds of site, though real atoms may prefer one.", "The formation energy is relative to hcp Sc (ferromagnetic in r²SCAN+rVV10, unlike the real metal; the moments lower that metal by about 40 meV per Sc atom), trigonal Te and trigonal Se.", "Coordinates of k are in the reciprocal axes of the conventional cell."], "caution": "Some of these results are doubtful; see the notes after them.", "structure": {"origin_choice": 2, "cell": {"a": 8.043, "b": 11.365, "c": 24.049}, "sites": [["Sc", "16g", 0.125, 0.125, 0.0426], ["Sc", "16g", 0.125, 0.125, 0.3752], [{"Te": 0.625, "Se": 0.375}, "16e", 0.3756, 0.125, 0.125], [{"Te": 0.625, "Se": 0.375}, "32h", 0.1229, 0.3762, 0.5424]], "relaxed_in": "r²SCAN+rVV10", "starting_structure": "one between the relaxed Sc2Te3 and Sc2Se3, both begun in the structure of Sc2Te3, which is a measured one from the Crystallography Open Database"}, "values": {"band_gap_eV": 0.79, "band_gap_with_spin_orbit_eV": 0.54, "gap_type": null, "valence_top_at": "Γ", "conduction_bottom_at": "Γ", "gaps_to_the_conduction_edge_at_other_points_eV": {"zone-boundary point k = (0, 1, 0)": 0.8}, "bowing_at_this_x_eV": 0.44, "end_members_gaps_in_this_structure_eV": {"Sc2Te3": 0.6, "Sc2Se3": 1.38}, "mixing_energy_meV_per_atom": 19.2, "interaction_parameter_eV_per_shared_site": 0.137, "formation_energy_eV_per_atom": -1.623, "density_g_per_cm3": 5.05, "volume_Å3_per_atom": 27.48, "volume_above_vegards_law_percent": 0.3, "mean_nearest_neighbour_distances_Å": {"Sc–Te": 2.9, "Sc–Se": 2.73}}, "ground_state": {"method": "r²SCAN+rVV10", "program": "dft", "energy_above_hull_meV_per_atom": 19}, "notes_on_the_results": {"notes": ["The direct and indirect gaps are too close to tell which is the smaller.", "The gap with spin–orbit coupling is HSE06's, less the 0.25 eV that the coupling takes from r²SCAN+rVV10's gap in this cell.", "The structure is the supercell's average, in Sc2Te3's symmetry, and the atoms lie up to 0.25 Å from its sites. A learned potential took the relaxation's first steps, and DFT finished it."]}, "run_times": {"this_property": ["r²SCAN+rVV10 single point, 4 runs (20 atoms): from 9 s (25 k-points, spin-polarised, light settings) to 15 s (96 k-points) on 16 vCPUs (AMD EPYC), summing to 48 s.", "r²SCAN+rVV10 single point, 2 runs (20 atoms, 25 k-points): 12 s (light settings) and 15 s on 4 vCPUs (AMD EPYC).", "r²SCAN+rVV10 relaxation (20 atoms, 32 k-points, 5 steps): 15 s on 16 vCPUs (AMD EPYC).", "r²SCAN+rVV10 single point with band energies, 2 runs (20 atoms, 48 k-points): 13 s (bands at 18 k-points) and 22 s (bands at 63 k-points) on 16 vCPUs.", "r²SCAN+rVV10+SOC single point with band energies (20 atoms, 25 k-points, bands at 9 k-points): 26 s on 16 vCPUs (AMD EPYC).", "r²SCAN+rVV10+SOC single point with density of states (20 atoms, 32 k-points, 256-point k-mesh for the density of states): 72 s on 16 vCPUs (AMD EPYC).", "The learned potential PET-MAD, first guess at the structure, which DFT may not use (20 atoms): 9 s on 4 vCPUs (AMD EPYC).", "r²SCAN+rVV10 single point, 3 runs (20 atoms): from 33 s (32 k-points) to 39 s (25 k-points, spin-polarised) on 4 vCPUs (Intel Xeon), summing to 1.8 min.", "r²SCAN+rVV10 single point, 2 runs (20 atoms, 96 k-points): 18 to 30 s each on 16 vCPUs (Intel Xeon).", "r²SCAN+rVV10 relaxation, 2 runs: 7 s (20 atoms, 48 k-points, 4 steps) and 2.4 min (80 atoms, 2×2×2 k-mesh, 5 steps) on 16 vCPUs.", "r²SCAN+rVV10 single point with band energies, 3 runs: from 9 s (20 atoms, 48 k-points, bands at 54 k-points) to 29 s (80 atoms, 1 k-point, bands at 2 k-points) on 16 vCPUs, summing to 49 s.", "r²SCAN+rVV10 single point with band energies, 2 runs (20 atoms, 4 k-points, bands at 2 k-points): 15 to 16 s each on 4 vCPUs (Intel Xeon).", "The learned potential PET-MAD, relaxations of the shaken end members, with the choice of their supercell (80 atoms): 32 s on 4 vCPUs (AMD EPYC).", "HSE06 single point with band energies, 2 runs (20 atoms, 32 k-points, bands at 2 k-points): 35 to 45 s each on 32 vCPUs (Intel Xeon).", "HSE06 single point with band energies, 2 runs (20 atoms, 4 k-points, bands at 2 k-points): 52 to 89 s each on 16 vCPUs (Intel Xeon).", "icet and the learned potential PET-MAD, search for a special quasirandom structure, and its relaxation to start DFT from (80 atoms): 38 s on 4 vCPUs (AMD EPYC).", "r²SCAN+rVV10+SOC single point with band energies, 3 runs: from 14 s (20 atoms, 4 k-points, bands at 2 k-points) to 1.9 min (80 atoms, 1 k-point, bands at 1 k-point) on 16 vCPUs (Intel Xeon), summing to 2.3 min.", "HSE06 single point with unfolded bands (80 atoms, 1 k-point, bands at 2 k-points): 28 min on 32 vCPUs (Intel Xeon).", "Together these used 19 vCPU-hours.", "Of these, the runs added for a random alloy's supercell (methods run: r²SCAN+rVV10, a learned potential, HSE06, r²SCAN+rVV10+SOC) used 19 vCPU-hours.", "A calculation may also rest on runs that weren't added for it.", "Its runs, timed or not, include those on its pure end members."]}}